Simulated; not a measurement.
{"formula": "Zn2TiO4", "space_group": "C2/m", "property": "band gap under pressure", "method": {"name": "r²SCAN, from cells of slightly less and more volume with the shape and atoms relaxed, at 0 K", "program": "dft", "known_error": "In our tests of r²SCAN on nine mostly stiff crystals without moments, the gap's dE/d ln V was on average 1.0 eV from the measured one and its dE/dP 7 meV per GPa, though a soft crystal's error per GPa can be many times that."}, "notes": ["The remaining notes are on the crystal's structure and ground state.", "The gap in r²SCAN is typically 20 to 30% too narrow, by our tests."], "caution": "Some of these results are doubtful; see the notes after them.", "values": {"gap_slope_with_pressure_meV_per_GPa": null, "gap_slope_with_log_volume_eV": null, "least_direct_gap_slope_with_log_volume_eV": -2.7, "hydrostatic_bulk_modulus_GPa": 42.7}, "measured": ["Measured on Zn2TiO4 (alloy, Fd-3m): bulk modulus 162 GPa (synchrotron XRD in a diamond-anvil cell)."], "structure": {"cell": {"a": 10.548, "b": 3.067, "c": 5.178, "beta": 109.96}, "sites": [["Zn", "4i", 0.3303, 0, 0.3796], ["Ti", "2a", 0, 0, 0], ["O", "4i", 0.1348, 0, 0.3698], ["O", "4i", 0.4053, 0, 0.0986]], "relaxed_in": "r²SCAN", "starting_structure": "a calculated one from the Alexandria database"}, "ground_state": {"method": "r²SCAN", "program": "dft", "energy_above_hull_meV_per_atom": 72, "band_gap_eV": 2.69, "magnetic_order": "none"}, "notes_on_the_results": {"notes": ["With 2% less and more volume (steps of 0.02 in ln V), and the shape and atoms relaxed, the pressure changes by +0.86 and −0.85 GPa, which is a bulk modulus of 42.7 GPa. Each 1% of volume changes a by 0.71%, b by 0.10% and c by −0.06%, and the angles too.", "The r²SCAN gap changes by −10 meV when squeezed and by −7 meV when stretched. Those make no single slope, as the bottom of the conduction bands moves to another k-point when stretched. The squeezed side alone gives a dE/d ln V of 0.49 eV and the stretched side −0.33, and neither counts as a result.", "The least direct gap changes by +52 meV when squeezed and by −56 meV when stretched, so its dE/d ln V is −2.70 eV and its dE/dP is 63.3 meV per GPa.", "Its elastic constants give a hydrostatic bulk modulus of 39.0 GPa instead, so the modulus and any slopes are rough.", "The remaining notes are on the crystal's structure and ground state.", "Another structure of this formula, a measured one (COD 1544334) in space group P4_322, lies 60 meV per atom below the crystal."]}, "run_times": {"this_property": ["r²SCAN relaxation in a fixed cell, 7 runs (7 atoms, 525 k-points): from 4 s (2 steps) to 13 s (5 steps) on 16 vCPUs, summing to 62 s.", "r²SCAN single point with band energies, 3 runs (7 atoms, 135 k-points): from 7 s (bands at 89 k-points) to 7 s (bands at 91 k-points) on 4 vCPUs (Intel Xeon), summing to 21 s.", "Together these used 18 vCPU-minutes."]}}